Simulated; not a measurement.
{"formula": "ZnSe", "space_group": "F-43m", "property": "Seebeck coefficient against doping and temperature", "of": {"carriers": "holes"}, "method": {"name": "Boltzmann equation at a constant relaxation time, on HSE06's bands with spin–orbit coupling, as our own script fitted them to its levels and r²SCAN's", "program": "The DFT code and BoltzTraP2 26.3.1", "known_error": "In our only tests with gaps over 1 eV in r²SCAN, on three oxides and TiCoSb, whose gaps reach 2.2 eV, it fell short of all 14 measured coefficients, typically by a third."}, "notes": ["BoltzTraP2 interpolated the bands from 87 k-points that symmetry leaves distinct, and misses further points near the edges by about 1 meV.", "Each mass is that of one parabolic band with as many holes and the same conductivity or Seebeck coefficient.", "While one sign of carrier conducts, the coefficient depends on how the relaxation time changes with energy, and not on its length. The second set of values has scattering in proportion to the density of states, which in doped crystals missed measurements by more, nearly always falling short, and sometimes had the wrong sign.", "Doping only moves the Fermi level in the static crystal's bands, which is crude at 10²¹ per cm³. Phonon drag and polarons are left out, and whether the crystal can be so doped or so heated isn't calculated.", "The remaining notes are on the crystal's structure and ground state.", "The gap in r²SCAN is typically 20 to 30% too narrow, by our tests."], "caution": "Some of these results are doubtful; see the notes after them.", "values": {"net_doping_per_cm3": [1e+18, 1e+19, 1e+20, 1e+21], "seebeck_coefficient_microvolt_per_K": {"300 K": [495, 300, 128, 43], "600 K": [596, 399, 213, 86], "900 K": [663, 466, 274, 125]}, "seebeck_coefficient_with_scattering_by_density_of_states_microvolt_per_K": {"300 K": [438, 245, 84, 17], "600 K": [531, 334, 151, 39], "900 K": [589, 391, 201, 63]}, "conductivity_over_relaxation_time_1e18_per_ohm_m_s": {"300 K": [0.043, 0.43, 4.1, 34], "600 K": [0.04, 0.4, 3.8, 33], "900 K": [0.037, 0.37, 3.6, 33]}, "fermi_level_below_the_valence_band_top_eV": {"300 K": [-0.08, -0.02, 0.07, 0.29], "600 K": [-0.23, -0.1, 0.03, 0.28], "900 K": [-0.39, -0.21, -0.02, 0.26]}, "conductivity_mass_in_electron_masses": {"300 K": [0.66, 0.66, 0.69, 0.84], "600 K": [0.71, 0.71, 0.73, 0.84], "900 K": [0.76, 0.76, 0.77, 0.85]}, "seebeck_mass_in_electron_masses": {"300 K": [1.0, 1.0, 1.1, 1.5], "600 K": [1.1, 1.1, 1.2, 1.5], "900 K": [1.2, 1.2, 1.3, 1.6]}, "highest_power_factor_over_relaxation_time_1e10_W_per_m_K2_s": {"300 K": 6.7, "600 K": 25, "900 K": 52}, "doping_at_that_power_factor_per_cm3": {"300 K": 1e+20, "600 K": 1e+21, "900 K": 1e+21}, "seebeck_coefficient_at_that_power_factor_microvolt_per_K": {"300 K": 122, "600 K": 86, "900 K": 125}, "with_a_coefficient_of_at_least_100_microvolt_per_K": {"highest_power_factor_over_relaxation_time_1e10_W_per_m_K2_s": {"600 K": 23}, "doping_at_that_power_factor_per_cm3": {"600 K": 7e+20}, "seebeck_coefficient_at_that_power_factor_microvolt_per_K": {"600 K": 101}}, "gap_of_these_bands_eV": 2.28}, "structure": {"cell": {"a": 5.666}, "sites": [["Zn", "4a", 0, 0, 0], ["Se", "4c", 0.25, 0.25, 0.25]], "relaxed_in": "r²SCAN", "starting_structure": "a measured one from the Crystallography Open Database"}, "ground_state": {"method": "r²SCAN", "program": "dft", "energy_above_hull_meV_per_atom": 0, "magnetic_order": "none"}, "notes_on_the_results": {"notes": ["The bands are r²SCAN's, corrected by a fit to HSE06's own levels at 58 k-points. Near the edges the fit misses a point that is left out of it by about 1 meV, on average.", "The bands have a gap of 2.28 eV, against a gap of 1.74 eV in r²SCAN with spin–orbit coupling.", "Within 0.3 eV of their top, the valence bands have maxima at Γ (one valley, shared by 2 bands).", "The highest power factor is sought among the dopings of 10¹⁷ to 10²¹ per cm³ that give the coefficient the carriers' own sign, and leave the Fermi level within 0.5 eV of the gap. At 600 and 900 K it is still rising at one of those limits. At 600 K its coefficient is under 100 μV/K in size, so the carriers' own conduction of heat would leave a poor thermoelectric."]}, "run_times": {"this_property": ["r²SCAN+SOC single point with band energies, 5 runs (2 atoms, 6×6×6 k-mesh): from 4 s (bands at 7 k-points) to 8 s (bands at 26 k-points) on 4 vCPUs, summing to 33 s.", "Gaussian-process model of a hybrid's correction to the bands, 3 runs: 1 s each on 4 vCPUs (AMD EPYC), summing to 3 s.", "HSE06+SOC single point with band energies, 2 runs (2 atoms, 5×5×5 k-mesh, light settings): 1.8 min (bands at 20 k-points) and 2.9 min (bands at 28 k-points) on 16 vCPUs (AMD EPYC).", "BoltzTraP2, band interpolation and Boltzmann transport (2 atoms, 8 bands, 87 irreducible k-points): 18 s on 4 vCPUs (AMD EPYC).", "BoltzTraP2, band interpolation and search for valleys (2 atoms, 8 bands, 87 irreducible k-points): 27 s on 4 vCPUs (AMD EPYC).", "Together these used 80 vCPU-minutes."]}}